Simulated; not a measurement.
{"formula": "ScMg2Co", "space_group": "P4mm", "property": "plasma frequency and Fermi velocity", "method": {"name": "r²SCAN", "program": "The DFT code and BoltzTraP2 26.3.1", "known_error": "In our tests on 28 metals, its plasma frequencies missed the measured ones by 13% in the median and were mostly too high, most of all in the magnets Fe and FeSn, at 1.7 and 2.6 times the measured."}, "notes": ["BoltzTraP2 interpolated the bands from 252 irreducible k-points. The sums over the Fermi surface are at 300 K, without spin–orbit coupling. The plasma frequency is Drude's, unscreened. All electrons are taken to have one mean free path λ, which isn't calculated. Correlations that make electrons heavier are left out.", "These are the figures of the magnetic order that is given, and can change much with that order.", "The remaining notes are on the crystal's structure and ground state.", "r²SCAN puts the magnetic metals Cr, Fe and Co too low in energy beside many of their compounds, so one that has been made can seem unstable, most of all where that element is among its competing phases.", "r²SCAN can give a metal moments that are too large, or that the real one lacks, and can choose the wrong order."], "structure": {"cell": {"a": 3.164, "c": 7.632}, "sites": [["Sc", "1a", 0, 0, 0], ["Mg", "1a", 0, 0, 0.3884], ["Mg", "1b", 0.5, 0.5, 0.6817], ["Co", "1b", 0.5, 0.5, 0.1855]], "relaxed_in": "r²SCAN", "starting_structure": "a calculated one from the Alexandria database"}, "values": {"plasma_frequency_eV": 4.16, "rms_fermi_velocity_1e5_m_per_s": 5.52, "resistivity_times_mean_free_path_1e-16_ohm_m2": 17.5, "lowest_plasma_frequency_eV": 3.77, "highest_plasma_frequency_eV": 4.34, "resistivity_times_mean_free_path_along_best_axis_1e-16_ohm_m2": 15.9, "resistivity_times_mean_free_path_along_worst_axis_1e-16_ohm_m2": 22.1, "spin_polarisation_of_current_percent": 47}, "ground_state": {"method": "r²SCAN", "program": "dft", "energy_above_hull_meV_per_atom": 76, "magnetic_order": "ferromagnetic"}, "notes_on_the_results": {"notes": ["The plasma frequency is 4.34 eV in the ab plane and 3.77 along c, with a root mean square of 4.16.", "The resistivity times λ is 15.9 × 10⁻¹⁶ Ω m² in the ab plane and 22.1 along c, with a harmonic mean of 17.5.", "The mean plasma frequency is 3.57 eV for the majority spin and 2.13 eV for the minority spin, which add in squares. In these sums the two spins have 0.23 and 0.18 states per eV and atom, with root-mean-square velocities of 6.30 and 4.30 × 10⁵ m/s. With one relaxation time, the current's spin polarisation is 47%, in favour of the majority spin."]}, "run_times": {"this_property": ["r²SCAN single point with band energies, 3 runs (4 atoms, 2,700 k-points, spin-polarised): from 17 s (bands at 252 k-points) to 28 s (bands at 105 k-points) on 16 vCPUs (Intel Xeon), summing to 65 s.", "BoltzTraP2, band interpolation and Boltzmann transport, 2 runs (4 atoms, 6 bands): 15 s (105 irreducible k-points) and 16 s (252 irreducible k-points) on 4 vCPUs (AMD EPYC).", "Together these used 19 vCPU-minutes."]}}